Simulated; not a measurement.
{"formula": "Pb8O5(PO4)2", "space_group": "C2/m", "property": "band gap", "method": {"name": "HSE06, without phonons or spin–orbit coupling, but for the values that name the coupling", "program": "dft", "known_error": "In our tests on 150 semiconductors to which it gave 1 to 4 eV, HSE06 missed the measured gap by 0.3 eV on average, and was up to about 1 eV too narrow in ionic ones."}, "notes": ["HSE06's band edges were sought on its k-mesh, at points where the ground state's bands lie at or near their edges, and where its own levels pointed to a narrower gap. So a place that symmetry doesn't fix is usually taken from those bands, and is only rough.", "The change that spin–orbit coupling makes to the gap is from HSE06 made self-consistent with it.", "HSE06's band edges weren't searched for again with the coupling, so its gap with that may really be narrower.", "In our tests on 16 gaps under 4 eV, HSE06 with the coupling was 0.2 eV narrower than measured on average, and it can be 1 eV narrower in an ionic crystal.", "Coordinates of k are in the reciprocal axes of the conventional cell."], "caution": "The crystal's structure or ground state is in some doubt; see the notes after the results.", "structure": {"cell": {"a": 10.632, "b": 10.152, "c": 14.323, "beta": 98.63}, "sites": [["Pb", "4i", 0.0681, 0, 0.2089], ["Pb", "4i", 0.1582, 0, 0.6151], ["Pb", "4i", 0.2441, 0, 0.9889], ["Pb", "4i", 0.4295, 0, 0.8001], ["Pb", "8j", 0.0925, 0.2546, 0.4095], ["Pb", "8j", 0.1899, 0.2414, 0.7969], ["P", "4g", 0, 0.2452, 0], ["P", "4i", 0.3436, 0, 0.4028], ["O", "4i", 0.2004, 0, 0.3614], ["O", "4i", 0.2281, 0, 0.8359], ["O", "4i", 0.3564, 0, 0.5113], ["O", "8j", 0.0289, 0.1425, 0.7094], ["O", "8j", 0.0728, 0.157, 0.9375], ["O", "8j", 0.0961, 0.3314, 0.0646], ["O", "8j", 0.0957, 0.3749, 0.634], ["O", "8j", 0.1919, 0.3564, 0.3069]], "relaxed_in": "r²SCAN+rVV10", "starting_structure": "a measured one from the Crystallography Open Database"}, "values": {"band_gap_eV": 3.01, "gap_type": "indirect", "valence_top_at": "near k = (0, 0.67, 0)", "conduction_bottom_at": "Γ", "least_direct_gap_eV": 3.26, "least_direct_gap_at": "Γ", "band_gap_with_spin_orbit_eV": 2.88, "least_direct_gap_with_spin_orbit_eV": 3.1}, "ground_state": {"method": "r²SCAN+rVV10", "program": "dft", "energy_above_hull_meV_per_atom": 0, "band_gap_eV": 2.46, "band_gap_with_spin_orbit_eV": 2.33, "magnetic_order": "none"}, "notes_on_the_results": {"notes": ["The remaining notes are on the crystal's structure and ground state.", "The ground state's band edges weren't searched for again with spin–orbit coupling, so its gap with that may be too wide."]}, "run_times": {"this_property": ["HSE06 single point with band energies, 2 runs (46 atoms): 30 s (9 k-points, bands at 1 k-point) and 65 s (16 k-points, bands at 4 k-points) on 32 vCPUs (AMD EPYC).", "HSE06+SOC single point with band energies (46 atoms, 9 k-points, bands at 1 k-point): 3.6 min on 32 vCPUs (AMD EPYC).", "Together these used 2.8 vCPU-hours."]}}